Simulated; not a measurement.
{"formula": "LaNi3Sn2", "space_group": "P-62m", "property": "optical response and colour of a metal", "method": {"name": "r²SCAN", "program": "dft", "known_error": "In our tests on 21 metals, its reflectance near 633 nm missed the measured one by 4 percentage points in the median, but by 19 to 28 in copper, TiN and AuAl₂, and in an earlier test by 38 in VN."}, "notes": ["The spectrum is that of independent particles, without local fields or spin–orbit coupling. The free electrons' damping isn't calculated, but taken as 0.1 eV. The transitions between bands are smeared by 0.1 eV, and their lifetimes, which would smooth peaks and dips, are left out.", "A reflectance is a flat surface's at normal incidence, and the colour is that of its mirror reflection in daylight. They and ε are means over polarisations. The film is free-standing and has that mean ε, and the sunlight is AM1.5G. The sphere is far smaller than the wavelength, and a value for a range is a mean over photon energy.", "r²SCAN misplaces the f levels of La, so the transitions from or to them are unreliable.", "The lowest plasmon is taken as the first energy at which ε₁ rises through zero with an ε₂ under 2, or under 5 if that zero is sharp. The strongest peak of energy loss can lie far higher. Over 8 eV ε₁ often grazes zero, so the plasmon can be many eV wide, and another zero could have counted. Its energy hasn't been tested against measurement."], "structure": {"cell": {"a": 9.397, "c": 4.318}, "sites": [["La", "1a", 0, 0, 0], ["La", "2d", "1/3", "2/3", 0.5], ["Ni", "3g", 0.2836, 0, 0.5], ["Ni", "6j", 0.1588, 0.7812, 0], ["Sn", "3f", 0.4553, 0, 0], ["Sn", "3g", 0.7369, 0, 0.5]], "relaxed_in": "r²SCAN", "starting_structure": "a guess, made by putting other elements into another crystal's structure, and relaxing or resizing it with learned potentials"}, "values": {"unscreened_plasma_energy_of_free_electrons_eV": 2.49, "least_unscreened_plasma_energy_over_polarisations_eV": 1.68, "polarisation_of_plasmon_and_onset": "along c", "lowest_plasmon_eV": 13.8, "interband_onset_eV": null, "reflectance_percent": {"450 nm": 43, "550 nm": 48, "633 nm": 52, "650 nm": 53}, "permittivity_at_633_nm": {"ε1": -1.9, "ε2": 16}, "interband_ε2": {"0.5 eV": 75, "0.75 eV": 51, "1 eV": 36, "1.25 eV": 24, "1.5 eV": 21, "2 eV": 15, "3 eV": 11, "5 eV": 7.8}, "plasmonic_quality_−ε1/ε2_at_633_nm": 0.12, "colour_CIELAB": {"L*": 75, "a*": 1, "b*": 5, "C*": 5}, "sunlight_absorbed_by_an_opaque_piece_percent": 45, "daylight_through_a_10_nm_film_percent": 31, "width_of_hyperbolic_range_eV": 0.0, "absorption_of_a_small_sphere_in_water_um2_per_um3": {"400 to 700 nm": 18, "700 to 1350 nm": 6.1}, "mean_interband_ε2_from_800_to_2500_nm": 39}, "ground_state": {"method": "r²SCAN", "program": "dft", "energy_above_hull_meV_per_atom": 34, "magnetic_order": "none"}, "notes_on_the_results": {"notes": ["The free electrons' plasma energy is 2.49 eV (1.7 across c and 3.6 along c). The plasmon is given for light polarised along c, where the crystal conducts best. That polarisation's ε₁ first rises through zero at 1.25 eV, but with an ε₂ of 22 that is too damped to count as a plasmon. The lowest zero that is sharp, or has little loss, is the plasmon at 13.80 eV.", "For light polarised along c, the ε₂ of the transitions between bands is already over 1 at 0.3 eV, the lowest energy that is looked at, so no onset is given. A clear window, in which it stays under 1 just above the plasmon, is looked for only where the plasmon lies under 5 eV.", "At 633 nm, depending on the polarisation, it reflects 53% across c and 50% along c, a contrast of 4 points by the unrounded values.", "The absorption of a small sphere of it in water has no strong, clear peak between 0.5 and 5 eV, but rises to 58 μm² per μm³ by 5 eV. The sphere's plasmon needs ε₁ near −3.5 and a small ε₂.", "From 2.01 eV to 2.60 eV, ε₁ is negative for one polarisation and positive for another, and that is the widest of several such stretches. But to count as hyperbolic it has to be larger in size than ε₂ in both, and no such range is 0.05 eV wide. Within that stretch it comes nearest at 2.32 eV, where ε is −1.3 + 13i across c and 2.2 + 14i along c."]}, "run_times": {"this_property": ["r²SCAN single point with independent-particle optics (18 atoms, 250 k-points, 320 bands, k·p interpolation between the k-points): 8.4 min on 4 vCPUs (Intel Xeon)."]}}